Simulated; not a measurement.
{"formula": "Ag2HfS3", "space_group": "C2/m", "property": "band gap under pressure", "method": {"name": "r²SCAN, from cells of slightly less and more volume with the shape and atoms relaxed, at 0 K", "program": "dft", "known_error": "In our tests of r²SCAN on nine mostly stiff crystals without moments, the gap's dE/d ln V was on average 1.0 eV from the measured one and its dE/dP 7 meV per GPa, though a soft crystal's error per GPa can be many times that."}, "notes": ["The slopes leave out spin–orbit coupling, which can change them.", "The remaining notes are on the crystal's structure and ground state.", "r²SCAN puts Cu's and Ag's filled d levels too high, so such a compound's gap is typically 0.6 to 1.1 eV too narrow, and can close."], "caution": "Some of these results are doubtful; see the notes after them.", "values": {"gap_slope_with_pressure_meV_per_GPa": -22.8, "gap_slope_with_log_volume_eV": 1.59, "least_direct_gap_slope_with_log_volume_eV": 1.65, "hydrostatic_bulk_modulus_GPa": 69.7}, "structure": {"cell": {"a": 6.581, "b": 11.407, "c": 6.738, "beta": 109.05}, "sites": [["Ag", "2a", 0, 0, 0], ["Ag", "2d", 0, 0.5, 0.5], ["Ag", "4g", 0, 0.3459, 0], ["Hf", "4h", 0, 0.1697, 0.5], ["S", "4i", 0.2122, 0, 0.7308], ["S", "8j", 0.2417, 0.1819, 0.2705]], "relaxed_in": "r²SCAN", "starting_structure": "a calculated one from the Alexandria database"}, "ground_state": {"method": "r²SCAN", "program": "dft", "energy_above_hull_meV_per_atom": 58, "band_gap_eV": 1.43, "band_gap_with_spin_orbit_eV": 1.42, "magnetic_order": "none"}, "notes_on_the_results": {"notes": ["With 2% less and more volume (steps of 0.02 in ln V), and the shape and atoms relaxed, the pressure changes by +1.48 and −1.31 GPa, which is a bulk modulus of 69.7 GPa. Each 1% of volume changes a by 0.27%, b by 0.28% and c by 0.46%, and the angles too.", "The r²SCAN gap changes by −34 meV when squeezed and by +30 meV when stretched, so dE/d ln V is 1.59 eV and dE/dP is −22.8 meV per GPa.", "The least direct gap changes by −34 meV when squeezed and by +32 meV when stretched, so its dE/d ln V is 1.65 eV and its dE/dP is −23.6 meV per GPa.", "Its elastic constants didn't settle whether the structure is mechanically stable, and these results are for it with its symmetry kept.", "The remaining notes are on the crystal's structure and ground state.", "Another structure of this formula, a measured one (COD 1509813) in space group Cmce, lies 51 meV per atom below the crystal."]}, "run_times": {"this_property": ["r²SCAN relaxation in a fixed cell, 9 runs (12 atoms, 180 k-points): from 18 s (2 steps) to 49 s (6 steps) on 16 vCPUs (Intel Xeon), summing to 4.3 min.", "r²SCAN single point with band energies, 3 runs (12 atoms, 36 k-points, bands at 59 k-points): 30 to 31 s each on 4 vCPUs (Intel Xeon), summing to 92 s.", "Together these used 75 vCPU-minutes."]}}